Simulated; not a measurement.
{"formula": "TaNi5Zn4", "space_group": "P4/mmm", "property": "plasma frequency and Fermi velocity", "method": {"name": "r²SCAN", "program": "The DFT code and BoltzTraP2 26.3.1", "known_error": "In our tests on 28 metals, its plasma frequencies missed the measured ones by 13% in the median and were mostly too high, most of all in the magnets Fe and FeSn, at 1.7 and 2.6 times the measured."}, "notes": ["BoltzTraP2 interpolated the bands from 429 irreducible k-points. The sums over the Fermi surface are at 300 K, without spin–orbit coupling. The plasma frequency is Drude's, unscreened. All electrons are taken to have one mean free path λ, which isn't calculated. Correlations that make electrons heavier are left out."], "values": {"plasma_frequency_eV": 5.04, "rms_fermi_velocity_1e5_m_per_s": 5.34, "resistivity_times_mean_free_path_1e-16_ohm_m2": 11.0, "lowest_plasma_frequency_eV": 4.88, "highest_plasma_frequency_eV": 5.36, "resistivity_times_mean_free_path_along_best_axis_1e-16_ohm_m2": 10.9, "resistivity_times_mean_free_path_along_worst_axis_1e-16_ohm_m2": 11.0}, "structure": {"cell": {"a": 2.734, "c": 16.147}, "sites": [["Ta", "1a", 0, 0, 0], ["Ni", "1d", 0.5, 0.5, 0.5], ["Ni", "2h", 0.5, 0.5, 0.114], ["Ni", "2h", 0.5, 0.5, 0.3072], ["Zn", "2g", 0, 0, 0.2113], ["Zn", "2g", 0, 0, 0.4039]], "relaxed_in": "r²SCAN", "starting_structure": "a calculated one from the Alexandria database"}, "ground_state": {"method": "r²SCAN", "program": "dft", "energy_above_hull_meV_per_atom": 34, "magnetic_order": "none"}, "notes_on_the_results": {"notes": ["The plasma frequency is 4.88 eV in the ab plane and 5.36 along c, with a root mean square of 5.04. On their own k-mesh, these sums have 0.41 states per eV and atom at the Fermi level.", "The resistivity times λ is 11.0 × 10⁻¹⁶ Ω m² in the ab plane and 10.9 along c, with a harmonic mean of 11.0."]}, "run_times": {"this_property": ["r²SCAN single point with band energies (10 atoms, 392 k-points, bands at 77 k-points): 20 s on 4 vCPUs (AMD EPYC).", "r²SCAN single point with band energies, 4 runs (10 atoms, 392 k-points): from 11 s (bands at 180 k-points) to 18 s (bands at 320 k-points) on 16 vCPUs (AMD EPYC), summing to 60 s.", "BoltzTraP2, band interpolation and Boltzmann transport, 3 runs (10 atoms, 12 bands): from 7 s (77 irreducible k-points) to 8 s (429 irreducible k-points) on 4 vCPUs (AMD EPYC), summing to 22 s.", "Together these used 19 vCPU-minutes."]}}